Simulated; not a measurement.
{"formula": "Mg2VO2(BO3)", "space_group": "Pbam", "property": "effective masses", "method": {"name": "r²SCAN+U without spin–orbit coupling or phonons, as the bare bands' conductivity masses, averaged over each edge's carriers at 300 K", "program": "The DFT code and BoltzTraP2 26.3.1"}, "notes": ["A carrier's mass is the harmonic mean over directions.", "The distance to the next band is the least at one k-point, among the states within 0.1 eV of the edge.", "The moments are held in their order, which a real crystal may have lost at 300 K. Another order, even of nearly the same energy, can halve or double a heavy mass.", "Values are capped at 50 mₑ. A heavier mass is only rough, and the interpolation's noise can make it far too light.", "These masses can depend strongly on the U, and with the same U two codes differed by a quarter in one of our tests. Real carriers in such a crystal may hop as small polarons, which are left out.", "Coordinates of k are in the reciprocal axes of the conventional cell.", "The remaining notes are on the crystal's structure and ground state.", "In our tests on oxides, the gap in r²SCAN with a U missed measured ones by 0.5 eV on average, and was about as often too wide as too narrow.", "r²SCAN+U can choose the wrong magnetic order, or give one to a crystal that really has none."], "caution": "Some of these results are doubtful; see the notes after them.", "structure": {"cell": {"a": 9.271, "b": 12.313, "c": 2.992}, "sites": [["Mg", "2a", 0, 0, 0], ["Mg", "2d", 0, 0.5, 0.5], ["Mg", "4g", 0.0022, 0.2814, 0], ["V", "4h", 0.2397, 0.1154, 0.5], ["B", "4h", 0.2253, 0.8606, 0.5], ["O", "4g", 0.1081, 0.1424, 0], ["O", "4g", 0.117, 0.5772, 0], ["O", "4h", 0.1263, 0.3581, 0.5], ["O", "4h", 0.1487, 0.9573, 0.5], ["O", "4h", 0.1486, 0.7638, 0.5]], "relaxed_in": "r²SCAN+U (U = 1 eV on V)", "starting_structure": "a guess, made by putting other elements into another crystal's structure, and relaxing or resizing it with learned potentials"}, "values": {"electron_mass_mₑ": 5.7, "electron_masses_by_direction_mₑ": {"along c": 1.9, "along a": "over 50", "along b": "over 50"}, "electron_density_of_states_mass_mₑ": 10, "effective_density_of_conduction_states_at_300_K_per_cm3": 8.1e+20, "conduction_bottom_at": "zone-boundary point k = (0, 0.5, 0)", "distance_to_the_next_conduction_band_of_its_spin_eV": 0.0, "hole_mass_mₑ": 11, "hole_masses_by_direction_mₑ": {"along c": 3.6, "along a": "over 50", "along b": "over 50"}, "hole_density_of_states_mass_mₑ": 12, "effective_density_of_valence_states_at_300_K_per_cm3": 1e+21, "valence_top_at": "zone-boundary point k = (0, 0, 0.5)", "distance_to_the_next_valence_band_of_its_spin_eV": 0.0}, "ground_state": {"method": "r²SCAN+U", "program": "dft", "energy_above_hull_meV_per_atom": 0, "magnetic_order": "antiferromagnetic", "kind_of_order_is_decided_in_this_method": false}, "notes_on_the_results": {"notes": ["Electrons, whose edge lies at the zone-boundary point k = (0, 0.5, 0): 1.92 mₑ along c, 210 along a and 8900 along b, with a harmonic mean of 5.72. Their density-of-states mass, with all bands and valleys, is 10.1 mₑ. At the edge's own wavevector, the next band of its spin lies 0.02 eV higher. Among the states within 0.1 eV of the edge, that vertical distance falls to zero.", "Holes, whose edge lies at the zone-boundary point k = (0, 0, 0.5): 3.61 mₑ along c, 190 along a and 2200 along b, with a harmonic mean of 10.6. Their density-of-states mass, with all bands and valleys, is 11.9 mₑ. At the edge's own wavevector, the next band of its spin lies 0.01 eV lower. Among the states within 0.1 eV of the edge, that vertical distance falls to zero.", "The gap of these bands, 1.24 eV, is well under HSE06's, 2.76, but HSE06 can overstate the gaps of such compounds, so either may be the nearer.", "The remaining notes are on the crystal's structure and ground state.", "The magnetic order is undecided, since the lowest states are too close to rank with confidence.", "The gap depends on the order: in r²SCAN+U and on the same k-points, another state, with a net moment of 1.0 μB per formula unit, has a gap that is 0.10 eV narrower."], "on_the_method": {"known_error": "We have no test on magnets or on bands as narrow as its electrons' and holes', whose masses depend strongly on the functional and the U, and whose real carriers often hop as small polarons."}}, "run_times": {"this_property": ["r²SCAN+U single point with band energies, 4 runs (36 atoms, 120 k-points, spin-polarised): from 71 s (bands at 40 k-points) to 3.5 min (bands at 320 k-points) on 16 vCPUs (AMD EPYC), summing to 9.8 min.", "BoltzTraP2, band interpolation and Boltzmann transport (36 atoms, 12 bands, 131 irreducible k-points): 4 s on 4 vCPUs (Intel Xeon).", "Together these used 2.6 vCPU-hours."]}}